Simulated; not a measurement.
{"formula": "Ba3GeSe4", "space_group": "Pmn2_1", "property": "band gap", "method": {"name": "HSE06, without phonons or spin–orbit coupling, but for the values that name the coupling", "program": "dft", "known_error": "In our tests on 150 semiconductors to which it gave 1 to 4 eV, HSE06 missed the measured gap by 0.3 eV on average, and was up to about 1 eV too narrow in ionic ones."}, "notes": ["Coordinates of k are in the reciprocal axes of the conventional cell."], "values": {"band_gap_eV": 2.69, "gap_type": "direct", "valence_top_at": "zone-boundary point k = (0.5, 0.5, 0.5)", "conduction_bottom_at": "zone-boundary point k = (0.5, 0.5, 0.5)", "least_direct_gap_eV": 2.69, "band_gap_with_spin_orbit_eV": 2.67}, "structure": {"cell": {"a": 12.84, "b": 6.528, "c": 6.527}, "sites": [["Ba", "2a", 0, 0.2437, 0], ["Ba", "4b", 0.25, 0.2484, 0.4942], ["Ge", "2a", 0, 0.7837, 0.4587], ["Se", "2a", 0, 0.1672, 0.4966], ["Se", "2a", 0, 0.7482, 0.0749], ["Se", "4b", 0.244, 0.7489, 0.4927]], "relaxed_in": "r²SCAN+rVV10", "starting_structure": "a calculated one from the Alexandria database"}, "ground_state": {"method": "r²SCAN+rVV10", "program": "dft", "energy_above_hull_meV_per_atom": 90, "band_gap_eV": 2.26, "magnetic_order": "none"}, "notes_on_the_results": {"notes": ["The gap with spin–orbit coupling is HSE06's, less the 0.02 eV that the coupling takes from the gap in r²SCAN on this structure."]}, "run_times": {"this_property": ["HSE06 single point with band energies (16 atoms, 18 k-points, bands at 6 k-points): 41 s on 16 vCPUs (AMD EPYC).", "r²SCAN single point, 2 runs (16 atoms): 17 s (18 k-points) and 31 s (64 k-points) on 4 vCPUs (AMD EPYC).", "r²SCAN single point with band energies, 2 runs (16 atoms, 18 k-points): 11 s (bands at 25 k-points) and 20 s (bands at 48 k-points) on 16 vCPUs (AMD EPYC).", "r²SCAN+SOC single point with band energies (16 atoms, 18 k-points, with a search for the band edges over many further k-points): 2.4 min on 16 vCPUs (AMD EPYC).", "Together these used 61 vCPU-minutes.", "Of these, the runs added for a study of the band edges with spin–orbit coupling (methods run: r²SCAN, r²SCAN+SOC) used 50 vCPU-minutes.", "A calculation may also rest on runs that weren't added for it."]}}